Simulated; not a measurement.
{"formula": "CuAlS2", "space_group": "I-42d", "property": "the elastic constants, and the bulk, shear and Young's moduli", "method": {"name": "small strains, starting from the crystal as relaxed in PBE", "program": "our DFT code", "run_in": "PBE", "as_run": ["Our DFT code strained the relaxed crystal, in PBE."], "in_general": "The cell is strained slightly along each independent direction, its atoms are relaxed, and the elastic constants are read from the stresses, in the ground state's own method and magnetic order. The moduli are Hill's means for a dense polycrystal at 0 K. They say how a perfect crystal gives at first, and nothing of when it yields or breaks. Our DFT code, VASP or ABINIT gives the forces and stresses, and our own scripts fit the constants to them. Outside our DFT code they also relax the atoms, and they correct VASP's stress for its cutoff."}, "notes": ["Our DFT code strained the relaxed crystal, in PBE."], "values": {"bulk_modulus_in_GPa": 80, "shear_modulus_in_GPa": 35, "Young's_modulus_in_GPa": 93}, "structure": {"cell": {"a": 5.334, "c": 10.558}, "sites": [["Cu", "4a", 0, 0, 0], ["Al", "4b", 0, 0, 0.5], ["S", "8d", 0.2564, 0.25, 0.125]], "relaxed_in": "PBE", "starting_structure": "a measured one from the Crystallography Open Database"}, "notes_on_the_results": {"notes": ["Elastic constants in GPa (atoms relaxed under strains of about 1%, x along a and y in the plane of a and b): C₁₁ = 109, C₁₂ = 63.2, C₁₃ = 66.5, C₃₃ = 113, C₄₄ = 48.6, C₆₆ = 47.9.", "A polycrystal, by Hill's mean: bulk modulus 80.2 GPa, shear modulus 35.5 GPa, Young's modulus 92.7 GPa, Poisson's ratio 0.31."]}, "run_times": {"this_calculation": ["Our DFT code, PBE relaxation in a fixed cell for the elastic constants, 4 runs (8 atoms, 147 k-points): from 17 s (5 steps) to 26 s (6 steps) on 4 vCPUs (AMD EPYC), summing to 87 s."]}}